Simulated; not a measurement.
{"material": "amorphous Hf₈₄Ti₁₆ oxide", "nominal_atomic_percent": {"Hf": 28.0, "O": 66.67, "Ti": 5.33}, "how_its_cells_were_made": "The learned potential PET-MAD-S 1.6 cooled 6 melts of about 100 atoms (starting temperature 4100 to 4500 K) at 90 to 98 K/ps, with its pressure corrected to DFT's, to 45% of their starting temperature, and then to 300 K in a few ps. VASP, in r²SCAN+rVV10 without spin, then relaxed each glass's atoms and volume at 0 K. Springs kept the hot anions from pairing. So fast a quench leaves more disorder than a real glass has, and the composition may really crystallise or unmix.", "cell": "Number 4 of 6. One cell's values scatter about the glass's.", "atoms_in_the_cell": {"Hf": 28, "O": 66, "Ti": 5}, "structure": {"method": "A learned potential's quench, last relaxed in r²SCAN+rVV10 by our DFT code.", "cubic_cell_side_angstrom": 10.56, "positions_angstrom": {"Hf": [[2.97, 2.97, 2.83], [4.05, 0.46, 5.59], [0.06, 0.14, 5.17], [9.54, 1.21, 8.61], [7.2, 1.77, 5.91], [8.96, 5.33, 1.84], [9.15, 8.74, 9.59], [3.52, 0.57, 0.47], [9.75, 2.74, 3.63], [3.28, 5.35, 0.41], [5.89, 8.37, 0.75], [0.53, 7.63, 6.61], [5.7, 5.25, 6.45], [0.42, 10.51, 1.68], [5.96, 10.06, 3.22], [1.64, 7.75, 2.86], [6.0, 10.42, 8.26], [5.85, 3.23, 1.05], [8.91, 5.09, 5.73], [7.75, 8.49, 6.22], [0.9, 2.91, 0.18], [5.63, 6.03, 2.83], [10.37, 5.19, 8.89], [3.96, 2.72, 8.37], [1.91, 10.54, 7.9], [1.79, 2.98, 5.87], [1.68, 8.03, 10.04], [4.19, 7.91, 7.91]], "O": [[10.12, 1.1, 0.08], [5.02, 6.53, 0.88], [9.35, 7.1, 5.1], [8.99, 4.62, 3.8], [5.71, 8.05, 2.79], [9.35, 0.98, 2.42], [4.86, 1.13, 9.58], [2.28, 1.86, 9.52], [4.29, 3.78, 10.14], [5.91, 8.77, 6.93], [2.23, 4.38, 4.35], [1.62, 7.2, 4.98], [3.26, 6.87, 9.46], [6.78, 1.62, 2.1], [0.02, 9.33, 3.46], [6.79, 4.82, 10.12], [5.92, 0.96, 4.63], [5.74, 3.75, 7.93], [0.9, 1.79, 4.04], [7.66, 10.5, 6.93], [5.4, 1.43, 7.04], [8.89, 1.39, 4.9], [0.3, 1.27, 7.0], [9.27, 5.7, 10.45], [10.46, 8.87, 0.58], [8.06, 2.25, 7.75], [7.37, 2.37, 10.35], [4.0, 6.58, 6.39], [7.69, 9.13, 4.25], [4.9, 10.03, 1.38], [5.79, 6.44, 8.23], [10.55, 9.94, 8.65], [10.36, 3.58, 5.57], [2.81, 1.59, 7.05], [8.3, 4.97, 8.03], [7.58, 7.64, 10.44], [10.33, 6.81, 2.59], [5.28, 8.9, 9.47], [3.05, 4.05, 7.03], [1.82, 1.48, 1.53], [3.41, 6.74, 3.25], [6.96, 4.56, 2.09], [7.79, 6.83, 2.7], [4.38, 4.43, 2.13], [7.21, 3.81, 5.72], [7.48, 9.72, 1.49], [7.98, 10.46, 9.53], [1.93, 6.84, 1.08], [0.02, 5.73, 6.92], [3.34, 2.11, 4.65], [3.93, 9.97, 7.49], [1.54, 4.69, 9.73], [1.97, 4.07, 1.49], [0.16, 7.3, 8.95], [4.94, 5.17, 4.58], [4.25, 9.7, 4.18], [8.38, 7.68, 8.02], [1.88, 10.18, 5.75], [2.15, 9.42, 1.89], [2.07, 8.35, 7.73], [9.96, 3.51, 1.67], [10.1, 3.15, 9.14], [7.14, 6.44, 5.86], [2.48, 9.84, 9.82], [9.86, 9.18, 6.22], [4.32, 1.99, 1.73]], "Ti": [[7.32, 6.3, 9.16], [8.03, 0.86, 1.05], [7.3, 3.52, 8.87], [3.13, 5.93, 4.84], [9.01, 7.92, 3.49]]}}, "density": {"method": "The volume that VASP's r²SCAN+rVV10 gave after the learned potential's quench.", "known_error": "It was 4% from the measured density (root mean square) in 45 oxide glasses and dense films.", "g_per_cm3": 8.87}, "thermal_conductivity": {"method": "Calculated by the harmonic theory of Allen and Feldman, in r²SCAN+rVV10 without spin, by our plane-wave PAW DFT code. That relaxed the cell's atoms again at its volume, to 0.003 eV/Å, and found its force constants by perturbation theory, at 500 eV and Γ. They were interpolated to 4×4×4 wavevectors, with the long-ranged forces of the Born charges. A mode's diffusivity sums its couplings to the others by the heat flux, and we gave that sum's delta function a Gaussian's standard deviation of 1.2 meV, which is four spacings of the lower half of the modes. The modes have Bose–Einstein statistics, and the structure is frozen at every temperature. Anharmonicity, the long free paths of sound waves, any electrons' heat and a film's interfaces are left out.", "known_error": "It usually reads low, and it failed its check on films. For about 55 bulk oxide glasses at room temperature, it gave a median 0.8 of the measured value, and 0.65 to 1.1 for eight in ten. About a quarter of those were measured as diffusivities, which we multiplied by our own heat capacities. For 19 oxide and nitride films the median was 0.8 too, but that range was 0.5 to 1.6, and it predicted the changes between one laboratory's films no better than assuming none. In–Zn and In–Ga–Zn oxides read 0.45 to 0.75, and no oxide of Hf or Zr could be checked. Other temperatures are nearly unchecked, and the cold values can be much lower still, as Si₃N₄'s was at 100 K.", "at_300_k_w_per_m_k": 0.891, "along_x_y_and_z_at_300_k_w_per_m_k": [0.824, 0.948, 0.899], "by_temperature_w_per_m_k": {"100 K": 0.415, "150 K": 0.586, "200 K": 0.72, "250 K": 0.819, "300 K": 0.891, "400 K": 0.981, "500 K": 1.03, "600 K": 1.06}}, "dielectric_response": {"method": "Perturbation theory in r²SCAN+rVV10 by our DFT code, on a shifted 2×2×2 mesh, with the ions' part from the harmonic modes at Γ. One soft mode can dominate that part in a cell.", "known_error": "These weren't themselves checked against measurements. In 356 oxide cells both constants were a median 2% above those of a method in VASP, whose static constant erred by about 25% against measured oxides. That one was 1.6 to 1.8 times too high for five of nine films with much La or Zr, and only 0.4 to 0.6 of the four highest measured constants, those of Nb₂O₅, SrTa₂O₆, LaLuO₃ and a bismuth borate.", "electronic_dielectric_constant": 4.62, "static_dielectric_constant": 21.8, "mean_born_charges_e": {"Hf": 5.12, "O": -2.53, "Ti": 4.7}}, "run_times": ["r²SCAN+rVV10 relaxation, perturbation theory with a field and Allen–Feldman sums in our DFT code (99 atoms): 701 s on 16 vCPUs (AMD EPYC)."]}